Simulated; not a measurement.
{"formula": "HfMo2", "space_group": "Fd-3m", "property": "Raman spectrum", "method": {"name": "harmonic modes at Γ, from force constants by perturbation theory in r²SCAN", "program": "The DFT code, with our own scripts for the modes and their symmetries", "known_error": "In our tests on 8 metals, half of 23 measured Raman lines were met within 2.1%, but three were 13 to 15% off."}, "notes": ["The lines' areas aren't calculated.", "The k-points can move a metal's low modes far: in our tests a denser mesh raised one by half in one metal, and made a large imaginary one real in another.", "The values leave out spin–orbit coupling."], "caution": "Some of these results are doubtful; see the notes after them.", "structure": {"origin_choice": 2, "cell": {"a": 7.551}, "sites": [["Hf", "8a", 0.125, 0.125, 0.125], ["Mo", "16d", 0.5, 0.5, 0.5]], "relaxed_in": "r²SCAN", "starting_structure": "a measured one from the Crystallography Open Database"}, "values": {"lines_allowed_by_symmetry": 1, "strongest_line_cm-1": 141, "strongest_line_percent_of_area": null, "strongest_line_efficiency_1e-9_per_cm_per_sr": null, "total_efficiency_1e-9_per_cm_per_sr": null, "lines": [{"frequency_cm-1": 141, "symmetry": "T2g", "kinetic_energy_and_motion": "Hf 100%"}], "optical_modes_by_where_symmetry_allows_them": {"Raman": "T2g", "infrared": "2T1u", "neither Raman nor infrared": "A2u + Eu + T2u"}}, "ground_state": {"method": "r²SCAN", "program": "dft", "energy_above_hull_meV_per_atom": 0, "magnetic_order": "none"}, "notes_on_the_results": {"notes": ["In r²SCAN the crystal has no gap, so any laser would be in resonance.", "A separate calculation of its harmonic spectrum, by frozen waves, found no imaginary mode at its own wavevectors."]}, "run_times": {"this_property": ["r²SCAN DFPT Γ-point phonons with their ground state (6 atoms, 9×9×9 k-mesh): 2.1 min on 16 vCPUs (AMD EPYC)."]}}